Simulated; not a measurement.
{"material": "amorphous Si₃₂Ge₉Se₅₉", "family": "infrared chalcogenide glasses", "design": {"base": "Se", "second": "Si", "second_percent": 32, "third": "Ge", "third_percent": 9, "fourth": null, "fourth_percent": 0}, "nominal_atomic_percent": {"Ge": 9.0, "Se": 59.0, "Si": 32.0}, "method": "One cell of this glass, which learned potentials quenched from the melt and DFT then relaxed. One cell's values scatter about the glass's. The melts were cooled under a load, which was chosen to bring six trial glasses near their measured densities. So fast a quench leaves more disorder than a real glass has, and the composition may really crystallise or unmix. VASP then calculated the cells in r²SCAN+rVV10 at one k-point, without spin. A cell counts as relaxed if no force is over 0.15 eV/Å. A learned potential proposes how the ions follow a strain or a field, and directions in which it slides are pinned. That can leave one cell's modulus a fifth too high. The moduli are Voigt's averages, an upper bound. Neighbours are counted within 0.4 Å of the sum of their covalent radii but not across four-membered rings, and their means are over the atoms. The mean bond length averages each kind of bond's median. The formation energy is from the elements' crystals and molecules, whose runs had their own cutoff and k-meshes, with no correction. The electrons' responses are plain r²SCAN's. The spectrum is of independent electrons on a finer mesh, with the empty bands raised by HSE06's shift. Tauc's line is fitted where α is 100,000 to 400,000 per cm. The index is at 1550 nm, from that spectrum alone. The index leaves out the defects' absorption, below the Tauc gap or under 0.25 eV in r²SCAN. A nearly gapless cell's index can be a fifth from the others'.", "check_against_measurements": {"summary": "Against measurements on chalcogenide films and glasses, this method's mean error, and its root-mean-square error in a change, were: density 3% low and 4% (32 cases, and 1 with no value); Young's modulus 14% low and 20% (32 cases); index 7% high and 11% (18 cases); dielectric constant κ 4% high and 24% (8 cases, and 2 with no value); Tauc gap 22% low and 29% (27 cases). Over amorphous materials of all sorts, they were 1% high and 2% for 50 bond lengths, and 1% high and 13% for 53 coordination numbers. Between like materials the Tauc gap did no better than predicting no change. There were too few cases to judge dielectric constant κ. No formation energy or thermal conductivity was compared.", "properties": {"density": {"bar": "met", "least_change_taken_as_resolved": "10%"}, "Young's modulus": {"bar": "missed, with an error in a change of 20%, against a bar of 13% and 44% for predicting no change", "least_change_taken_as_resolved": "22%"}, "refractive index": {"bar": "missed, with an error in a change of 11%, against a bar of 3.5% and 22% for predicting no change", "least_change_taken_as_resolved": "13%"}, "mean bond length": {"bar": "missed, with an error in a change of 2.7% among films, against a bar of 2% and 22% for predicting no change", "least_change_taken_as_resolved": "4%"}, "mean coordination number": {"bar": "missed, with an error in a change of 13% (15% among films), against a bar of 10% and 69% for predicting no change", "least_change_taken_as_resolved": "17%"}}, "failed": {"Tauc gap, between like materials": "an error in a change of 29%, against a bar of 9% and 24% for predicting no change"}}, "atoms_in_the_cell": {"Ge": 9, "Se": 59, "Si": 32}, "density_g_per_cm3": 3.453, "youngs_modulus_gpa": 19.557, "mean_coordination": 2.82, "mean_bond_length_angstrom": 2.34, "formation_energy_ev_per_atom": -0.304, "static_dielectric_constant": 8.562, "refractive_index": 2.353, "tauc_gap_ev": 2.181, "bulk_modulus_gpa": 14.919, "shear_modulus_gpa": 7.63, "electronic_dielectric_constant": 6.155, "hse06_gap_between_levels_at_gamma_ev": 1.102, "failures": [], "structure_from_the_learned_potential": {"cubic_cell_side_angstrom": 14.216, "positions_angstrom": {"Ge": [[5.481, 8.039, 2.613], [3.512, 14.05, 2.904], [1.509, 3.843, 0.542], [11.581, 2.572, 11.568], [5.375, 1.956, 7.925], [2.652, 2.875, 4.972], [1.041, 7.573, 10.118], [8.598, 10.404, 7.068], [3.847, 3.37, 13.805]], "Se": [[9.331, 0.236, 9.412], [0.35, 11.472, 11.969], [12.343, 4.584, 12.69], [8.686, 6.461, 8.186], [4.319, 11.139, 5.186], [10.833, 0.921, 5.943], [11.96, 0.544, 1.628], [7.797, 7.789, 1.609], [0.893, 9.943, 5.044], [0.927, 3.601, 9.281], [2.936, 5.004, 3.682], [1.652, 11.685, 1.446], [7.619, 12.434, 6.069], [7.516, 3.457, 10.593], [12.279, 6.165, 9.398], [12.733, 8.033, 12.645], [5.152, 14.028, 1.055], [12.29, 11.319, 0.871], [2.767, 9.082, 13.247], [12.189, 11.673, 6.687], [9.335, 9.649, 13.434], [11.794, 8.296, 6.505], [11.174, 7.58, 2.846], [8.877, 2.264, 3.001], [1.794, 6.628, 7.568], [0.578, 2.153, 12.814], [7.498, 2.456, 6.934], [6.174, 14.192, 10.827], [4.812, 1.996, 4.008], [10.466, 9.552, 9.882], [2.067, 8.074, 2.285], [11.633, 13.609, 12.135], [0.149, 13.836, 5.033], [6.739, 5.081, 4.194], [1.41, 0.974, 2.028], [10.621, 3.394, 8.741], [5.33, 7.778, 7.186], [4.089, 5.491, 10.37], [9.825, 2.182, 13.576], [10.321, 5.011, 5.459], [4.911, 6.727, 0.321], [6.891, 8.833, 10.456], [9.345, 6.488, 11.801], [3.718, 11.943, 12.399], [13.128, 0.509, 8.611], [5.13, 10.302, 1.641], [2.462, 0.326, 10.17], [5.18, 11.32, 8.772], [9.466, 10.895, 3.006], [8.267, 8.338, 5.225], [4.115, 3.887, 6.999], [7.589, 4.443, 0.411], [11.962, 4.201, 2.129], [1.266, 5.876, 13.31], [13.99, 9.504, 9.136], [1.696, 11.975, 7.814], [3.118, 8.945, 10.057], [8.791, 13.087, 0.364], [4.284, 0.113, 6.872]], "Si": [[12.489, 11.605, 12.825], [4.101, 14.086, 11.762], [9.991, 11.184, 0.802], [10.667, 2.41, 1.628], [9.174, 8.654, 3.096], [6.495, 9.511, 8.225], [8.827, 7.821, 10.032], [2.637, 10.338, 6.525], [4.932, 4.123, 3.14], [1.744, 12.481, 13.496], [2.995, 9.87, 1.167], [8.569, 2.357, 8.925], [8.269, 4.487, 2.605], [12.639, 13.891, 6.493], [0.183, 11.799, 6.121], [12.188, 8.324, 8.737], [5.373, 4.515, 0.889], [1.999, 2.402, 10.928], [10.609, 0.069, 14.046], [4.018, 1.039, 13.769], [11.62, 6.364, 11.566], [5.484, 12.342, 6.758], [11.259, 9.705, 12.205], [9.877, 7.071, 6.329], [2.615, 7.197, 0.243], [1.795, 0.545, 14.073], [4.011, 3.455, 11.458], [11.02, 1.191, 8.203], [5.654, 2.152, 10.348], [10.349, 5.465, 3.18], [3.29, 8.48, 7.875], [2.77, 4.826, 8.657]]}}, "structure_relaxed_by_dft": {"cubic_cell_side_angstrom": 14.401, "positions_angstrom": {"Ge": [[5.386, 8.233, 2.627], [3.417, 14.37, 2.888], [1.489, 3.884, 0.413], [10.864, 2.803, 11.593], [5.362, 1.88, 8.117], [2.651, 3.159, 5.237], [1.092, 7.653, 10.209], [8.66, 10.432, 7.174], [3.874, 3.454, 13.935]], "Se": [[9.608, 0.222, 9.44], [0.328, 11.611, 12.107], [12.214, 4.563, 12.795], [8.855, 6.61, 8.394], [4.443, 10.976, 5.123], [11.049, 0.776, 5.947], [11.816, 0.456, 2.038], [7.775, 7.987, 1.713], [0.958, 9.931, 5.08], [1.182, 3.659, 9.354], [2.869, 5.215, 3.759], [1.696, 11.947, 1.312], [7.739, 12.404, 6.145], [8.216, 3.409, 10.966], [12.411, 6.283, 9.6], [12.967, 8.169, 12.764], [5.161, 14.365, 1.113], [12.512, 11.421, 0.915], [2.796, 9.211, 13.317], [12.455, 11.733, 6.727], [9.628, 9.536, 13.767], [11.895, 8.377, 6.66], [11.171, 7.582, 2.903], [8.755, 2.374, 3.341], [1.872, 6.752, 7.752], [0.707, 2.283, 12.828], [7.574, 2.511, 7.187], [6.366, 0.087, 11.044], [4.675, 2.149, 4.066], [10.679, 9.749, 10.06], [2.024, 8.296, 2.178], [12.075, 13.986, 12.634], [0.184, 13.834, 4.971], [6.611, 5.262, 4.254], [1.346, 1.038, 1.851], [10.949, 3.345, 8.722], [5.445, 7.81, 7.418], [4.267, 5.58, 10.529], [9.725, 2.05, 14.129], [10.3, 5.111, 5.611], [4.903, 6.823, 0.35], [7.049, 9.097, 10.573], [9.459, 6.742, 11.962], [3.792, 12.165, 12.514], [13.404, 0.428, 8.554], [5.127, 10.449, 1.534], [2.595, 0.32, 10.334], [5.179, 11.421, 8.729], [9.702, 10.97, 3.075], [8.326, 8.429, 5.336], [4.296, 4.106, 7.067], [7.59, 4.535, 0.563], [11.858, 4.161, 2.277], [1.311, 5.989, 13.401], [14.217, 9.568, 9.148], [1.815, 12.04, 7.757], [3.141, 9.101, 10.157], [8.993, 13.022, 0.218], [4.49, 14.322, 6.52]], "Si": [[12.688, 11.824, 13.063], [4.273, 14.328, 11.898], [10.218, 11.197, 0.848], [10.529, 2.338, 1.921], [9.229, 8.75, 3.187], [6.566, 9.634, 8.323], [8.989, 8.061, 10.182], [2.744, 10.354, 6.52], [4.819, 4.262, 3.187], [1.779, 12.712, 13.532], [2.979, 10.072, 1.036], [8.818, 2.374, 9.032], [8.202, 4.567, 2.781], [12.882, 13.954, 6.466], [0.258, 11.818, 6.115], [12.357, 8.433, 8.892], [5.343, 4.602, 0.937], [2.252, 2.469, 10.997], [10.744, 0.031, 0.049], [4.074, 1.088, 13.906], [11.745, 6.477, 11.781], [5.519, 12.359, 6.644], [11.467, 9.852, 12.411], [9.954, 7.19, 6.473], [2.603, 7.345, 0.163], [1.829, 0.611, 14.092], [4.268, 3.523, 11.603], [11.289, 1.138, 8.204], [6.044, 2.343, 10.499], [10.305, 5.502, 3.318], [3.386, 8.591, 8.0], [2.995, 4.95, 8.745]]}}, "run_times": ["melt and quench on a learned NEP in LAMMPS, and an anneal on PET-MAD-S 1.6, 6 runs (100 atoms): 716 to 766 s each on 4 vCPUs (Intel Xeon).", "r²SCAN+rVV10 relaxation in VASP, 6 runs (100 atoms): 360 to 4,807 s each on 16 vCPUs (AMD EPYC, Intel Xeon).", "r²SCAN response to a field in VASP, 2 runs (100 atoms): 914 to 2,368 s each on 16 vCPUs (AMD EPYC, Intel Xeon).", "r²SCAN+rVV10 force constants in VASP, 2 runs (100 atoms): 498 to 630 s each on 16 vCPUs (AMD EPYC, Intel Xeon).", "r²SCAN+rVV10 elastic constants in VASP, 6 runs (100 atoms): 845 to 1,543 s each on 16 vCPUs (AMD EPYC, Intel Xeon).", "HSE06 levels in VASP, 4 runs (100 atoms): 183 to 1,341 s each on 16 vCPUs (AMD EPYC).", "r²SCAN optical spectrum in VASP, 4 runs (100 atoms): 355 to 1,035 s each on 16 vCPUs (AMD EPYC, Intel Xeon).", "r²SCAN response to a field in VASP, with no result, 2 runs: 96 to 141 s each on 16 vCPUs (AMD EPYC)."]}